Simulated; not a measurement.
{"formula": "Sc4MgPdZn2", "space_group": "R-3m", "property": "optical response and colour of a metal", "method": {"name": "r²SCAN", "program": "dft", "known_error": "In our tests on 21 metals, its reflectance near 633 nm missed the measured one by 4 percentage points in the median, but by 19 to 28 in copper, TiN and AuAl₂, and in an earlier test by 38 in VN."}, "notes": ["The spectrum is that of independent particles, without local fields or spin–orbit coupling. The free electrons' damping isn't calculated, but taken as 0.1 eV. The transitions between bands are smeared by 0.1 eV, and their lifetimes, which would smooth peaks and dips, are left out.", "A reflectance is a flat surface's at normal incidence, and the colour is that of its mirror reflection in daylight. They and ε are means over polarisations. The film is free-standing and has that mean ε, and the sunlight is AM1.5G. The sphere is far smaller than the wavelength, and a value for a range is a mean over photon energy.", "The lowest plasmon is taken as the first energy at which ε₁ rises through zero with an ε₂ under 2, or under 5 if that zero is sharp. The strongest peak of energy loss can lie far higher. Over 8 eV ε₁ often grazes zero, so the plasmon can be many eV wide, and another zero could have counted. Its energy hasn't been tested against measurement."], "values": {"unscreened_plasma_energy_of_free_electrons_eV": 3.81, "least_unscreened_plasma_energy_over_polarisations_eV": 3.56, "polarisation_of_plasmon_and_onset": "none, as they are those of the mean ε", "lowest_plasmon_eV": 12.7, "interband_onset_eV": null, "reflectance_percent": {"450 nm": 47, "550 nm": 52, "633 nm": 51, "650 nm": 51}, "permittivity_at_633_nm": {"ε1": -0.95, "ε2": 15}, "interband_ε2": {"0.5 eV": 82, "0.75 eV": 30, "1 eV": 18, "1.25 eV": 20, "1.5 eV": 17, "2 eV": 15, "3 eV": 8.6, "5 eV": 8.6}, "plasmonic_quality_−ε1/ε2_at_633_nm": 0.06, "colour_CIELAB": {"L*": 77, "a*": -3, "b*": 4, "C*": 5}, "sunlight_absorbed_by_an_opaque_piece_percent": 44, "daylight_through_a_10_nm_film_percent": 30, "width_of_hyperbolic_range_eV": 0.0, "absorption_of_a_small_sphere_in_water_um2_per_um3": {"400 to 700 nm": 22, "700 to 1350 nm": 7.6}, "mean_interband_ε2_from_800_to_2500_nm": 27}, "structure": {"cell": {"a": 4.782, "c": 23.386}, "sites": [["Sc", "6c", 0, 0, 0.1307], ["Sc", "6c", 0, 0, 0.3834], ["Mg", "3a", 0, 0, 0], ["Pd", "3b", 0, 0, 0.5], ["Zn", "6c", 0, 0, 0.2591]], "relaxed_in": "r²SCAN", "starting_structure": "a calculated one from the Alexandria database"}, "ground_state": {"method": "r²SCAN", "program": "dft", "energy_above_hull_meV_per_atom": 21, "magnetic_order": "none"}, "notes_on_the_results": {"notes": ["The free electrons' plasma energy is 3.81 eV (3.9 across c and 3.6 along c). The mean ε₁ first rises through zero at 3.60 eV, but with an ε₂ of 6.6 that is too damped to count as a plasmon. The lowest zero that is sharp, or has little loss, is the plasmon at 12.70 eV.", "Up to 8 eV, the mean ε₂ of the transitions between bands has a local peak of 9.5 at 5.2 eV. It is already over 1 at 0.3 eV, the lowest energy that is looked at, so no onset is given. A clear window, in which it stays under 1 just above the plasmon, is looked for only where the plasmon lies under 5 eV.", "At 633 nm, depending on the polarisation, it reflects 50% across c and 52% along c, a contrast of 2 points.", "Between 0.5 and 5 eV, a small sphere of it in water absorbs with its most prominent peak at 4.60 eV, where its cross-section for each volume is 54 μm² per μm³ and ε is 0.45 + 6.5i. The sphere's plasmon needs ε₁ near −3.5 and a small ε₂.", "From 3.49 eV to 3.69 eV, ε₁ is negative for one polarisation and positive for another, and that is the widest of several such stretches. But to count as hyperbolic it has to be larger in size than ε₂ in both, and no such range is 0.05 eV wide. Within that stretch it comes nearest at 3.63 eV, where ε is 0.62 + 6.8i across c and −0.57 + 6.0i along c."]}, "run_times": {"this_property": ["r²SCAN single point with independent-particle optics (8 atoms, 500 k-points, 120 bands, k·p interpolation between the k-points): 68 s on 4 vCPUs (AMD EPYC)."]}}